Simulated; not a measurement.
{"formula": "Ca2PtSnO6", "space_group": "P2_1/c", "property": "elastic stiffness", "method": {"name": "r²SCAN, from the stresses under strains of about 1% with the atoms relaxed, at 0 K", "program": "dft", "known_error": "In our tests of r²SCAN on semiconductors and insulators without moments, the bulk modulus was typically 6% from the measured one (167 crystals), and the shear modulus 4%, mostly too high (57)."}, "notes": ["The constants are the independent ones, in Voigt's notation, with x along a and y in the plane of a and b.", "The first three moduli are a polycrystal's, as Hill's means of Reuss's and Voigt's bounds, and they give the sound speeds and the Debye temperature. The hydrostatic bulk modulus is a single crystal's, in the limit of zero pressure. The minimum conductivity is Cahill's estimate of what vibrations alone would carry in the same solid fully disordered, at high temperature, and isn't the crystal's.", "An elastically stable crystal can still have unstable vibrations.", "The values leave out spin–orbit coupling.", "The remaining notes are on the crystal's structure and ground state.", "In our tests on compounds of Rh, Ir, Pd, Pt or Au with oxygen or a halogen, the gap in r²SCAN was typically 30 to 50% narrower than HSE06's, which may itself be too wide."], "structure": {"cell": {"a": 5.456, "b": 5.64, "c": 9.451, "beta": 124.56}, "sites": [["Ca", "4e", 0.2319, 0.0589, 0.7487], ["Pt", "2a", 0, 0, 0], ["Sn", "2d", 0.5, 0, 0.5], ["O", "4e", 0.1398, 0.2014, 0.4462], ["O", "4e", 0.245, 0.6999, 0.4441], ["O", "4e", 0.3537, 0.0382, 0.2471]], "relaxed_in": "r²SCAN", "starting_structure": "a calculated one from the Alexandria database"}, "values": {"bulk_modulus_GPa": 175, "shear_modulus_GPa": 77.3, "young_modulus_GPa": 202, "poisson_ratio": 0.31, "elastically_stable": true, "elastic_constants_GPa": {"C11": 253, "C12": 152, "C13": 106, "C22": 293, "C23": 109, "C33": 299, "C44": 82.7, "C55": 60.5, "C66": 96.0, "C15": -5.4, "C25": -4.8, "C35": 16.8, "C46": -4.4}, "density_g_per_cm3": 6.79, "hydrostatic_bulk_modulus_GPa": 174, "bulk_modulus_bounds_GPa": [174, 176], "shear_modulus_bounds_GPa": [74.9, 79.7], "universal_anisotropy_index": 0.32, "bulk_over_shear_modulus": 2.26, "young_moduli_along_x_y_z_GPa": [164, 193, 238], "linear_compressibilities_along_x_y_z_per_TPa": [2.18, 1.52, 2.03], "longitudinal_sound_speed_km_per_s": 6.4, "transverse_sound_speed_km_per_s": 3.37, "mean_sound_speed_km_per_s": 3.77, "debye_temperature_K": 491, "minimum_lattice_thermal_conductivity_W_per_m_K": 1.4}, "ground_state": {"method": "r²SCAN", "program": "dft", "energy_above_hull_meV_per_atom": 37, "magnetic_order": "none"}, "run_times": {"this_property": ["r²SCAN relaxation in a fixed cell for the elastic constants, 9 runs (20 atoms, 72 k-points): from 8 s (1 step) to 23 s (4 steps) on 16 vCPUs (AMD EPYC), summing to 2.3 min."]}}